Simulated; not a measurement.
{"formula": "Lu4Al2O9", "space_group": "P2_1/c", "property": "spin–orbit splittings at the band edges", "method": {"name": "r²SCAN with spin–orbit coupling", "program": "dft", "known_error": "In our tests on 11 semiconductors with no atom heavier than tellurium, r²SCAN's split-off energies were typically 5% under the measured ones (in Carrier and Wei, arXiv:cond-mat/0403409), while its gaps are usually too narrow, and its spin splittings have had only one test against measurement (Sakano et al., arXiv:1205.3005)."}, "notes": ["The bands, and so the gap, were made self-consistent with spin–orbit coupling, with no atom moved.", "The crystal has an inversion, which with time reversal keeps every level twofold, so no band's spins are split.", "r²SCAN puts lutetium's filled 4f level too high, so it may form the valence top here or mix into it, where a real crystal's doesn't.", "The remaining notes are on the crystal's structure and ground state.", "The gap in r²SCAN is typically 20 to 30% too narrow, by our tests."], "values": {"r²SCAN_gap_without_the_coupling_eV": 4.59, "r²SCAN_gap_with_the_coupling_eV": 4.37, "valence_top_at": "Γ", "conduction_bottom_at": "Γ", "valence_spin_splitting_meV": 0, "valence_spin_splitting_coefficient_α_eV_Å": 0, "conduction_spin_splitting_meV": 0, "conduction_spin_splitting_coefficient_α_eV_Å": 0}, "structure": {"cell": {"a": 7.185, "b": 10.267, "c": 11.034, "beta": 107.99}, "sites": [["Lu", "4e", 0.0216, 0.1012, 0.3037], ["Lu", "4e", 0.1598, 0.6208, 0.5816], ["Lu", "4e", 0.343, 0.1283, 0.9418], ["Lu", "4e", 0.4783, 0.6151, 0.2163], ["Al", "4e", 0.2147, 0.1728, 0.6272], ["Al", "4e", 0.3447, 0.67, 0.8895], ["O", "4e", 0.0706, 0.2333, 0.4812], ["O", "4e", 0.0781, 0.5079, 0.3924], ["O", "4e", 0.2043, 0.748, 0.2531], ["O", "4e", 0.2109, 0.0068, 0.6499], ["O", "4e", 0.2307, 0.2466, 0.2707], ["O", "4e", 0.3096, 0.5059, 0.849], ["O", "4e", 0.364, 0.7327, 0.0404], ["O", "4e", 0.4338, 0.2382, 0.6159], ["O", "4e", 0.437, 0.5071, 0.6102]], "relaxed_in": "r²SCAN", "starting_structure": "a calculated one from the Materials Project"}, "ground_state": {"method": "r²SCAN", "program": "dft", "energy_above_hull_meV_per_atom": 41, "magnetic_order": "none"}, "notes_on_the_results": {"notes": ["Without the coupling, neither edge is a threefold level that lies clear of the other bands, so no split-off energy is given."]}, "run_times": {"this_property": ["r²SCAN+SOC single point with band energies (60 atoms, 16 k-points, with a search for the band edges over many further k-points): 1.9 min on 16 vCPUs (AMD EPYC)."]}}